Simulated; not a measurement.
{"formula": "RbPuI4", "space_group": "C2/m", "property": "magnetic ground state among collinear orders", "method": {"name": "r²SCAN+rVV10", "program": "dft", "known_error": "On compounds of Ce, Yb and the actinides in our tests, it told rightly whether a magnet has a net moment or is an antiferromagnet in 29 of 41, and gave moments to 30 of 43 that have no magnetic order."}, "notes": ["The moments are spins alone, and a site's is that within a sphere whose radius is about 0.4 of its atom's shortest bond.", "A label such as I1 counts that element's sites, in the structure's order.", "The values with spin–orbit coupling rest on a further run, with no atom moved and the spins started along c. All the others leave it out. A small change in an actinide's spin doesn't show that the coupling matters little.", "A partly filled 5f shell has several states in r²SCAN, and a calculation can end in one that is up to 0.1 eV per atom above the lowest, with another gap and another ranking of the magnetic orders.", "The moments on plutonium are the spins alone, without the orbital moment, which opposes the spin and is usually as large or larger. The real moments on plutonium, and their order, may be quite different, or they may vanish. With five 5f electrons plutonium's real moment is about 1 μB at most, and with six it is zero, so a larger spin here doesn't mean a larger real moment.", "r²SCAN puts the filled 5f levels of plutonium too high and the empty ones too low, so the real gap may be much wider than r²SCAN's, as it was by 1.5 to 2 eV in our tests of three dioxides.", "With spin–orbit coupling a gap in r²SCAN+rVV10 is usually too narrow, so it needn't be nearer the real one than the gap without."], "caution": "Some of these results are doubtful; see the notes after them.", "values": {"magnetic_order": "ferromagnetic", "kind_of_order_is_decided_in_this_method": false, "net_moment_μB_per_formula_unit": 5.0, "magnetisation_T": 0.21, "site_moments_μB": {"Pu": 4.93, "I1": -0.04, "I2": -0.04}, "with_spin_orbit": {"sizes_of_spin_moments_μB": {"Pu": 4.75}, "net_spin_moment_μB_per_formula_unit": 4.86}, "without_it_on_the_same_k_points": {"sizes_of_spin_moments_μB": {"Pu": 4.93}, "net_spin_moment_μB_per_formula_unit": 5.0}, "list_of_orders": [{"order": "spins opposed in all of the Pu–Pu pairs at 4.73 Å, half at 7.19 Å and all at 9.06 Å", "energy_meV_per_magnetic_atom": -0.2}, {"order": "spins opposed in all of the Pu–Pu pairs at 4.73 Å, half at 7.19 Å and none at 9.06 Å", "energy_meV_per_magnetic_atom": -0.2}, {"order": "spins opposed in none of the Pu–Pu pairs at 4.73 Å, none at 7.19 Å and all at 9.06 Å", "energy_meV_per_magnetic_atom": -0.1}, {"order": "parallel spins", "energy_meV_per_magnetic_atom": 0}]}, "structure": {"cell": {"a": 13.581, "b": 4.727, "c": 9.063, "beta": 105.29}, "sites": [["Rb", "2a", 0, 0, 0], ["Pu", "2d", 0, 0.5, 0.5], ["I", "4i", 0.1257, 0, 0.4106], ["I", "4i", 0.3606, 0, 0.175]], "relaxed_in": "r²SCAN+rVV10", "starting_structure": "a calculated one from the Alexandria database"}, "ground_state": {"method": "r²SCAN+rVV10", "program": "dft", "energy_above_hull_meV_per_atom": 59}, "notes_on_the_results": {"notes": ["By their coarse meshes of k-points, the list's energies can be several meV off.", "The lowest orders that were compared lie within 1 meV per magnetic atom of each other, so in this method the crystal would order only below about 10 K, if at all, unless other pairs of spins couple more strongly.", "The magnetic order is undecided, since the lowest states are too close to rank with confidence. One of them has opposed spins and no net moment, and the values are for another.", "No state is clearly lower than this one, of those found from ten collinear starts. The list's distances and energies, per Pu, are from rougher runs with fewer k-points, on the structure relaxed from parallel spins. With the full k-points, and relaxed only where that promised a gain, the best other state lies 0.1 meV per Pu lower. That is so slight that parallel spins are shown by convention. The gap depends on the order: in r²SCAN+rVV10 and on the same k-points, another state, with opposed spins and no net moment, has a gap that is 0.20 eV wider. The list leaves out further states, from +0.4 up."]}}